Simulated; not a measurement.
{"formula": "Na3CdIn3Cl8", "space_group": "R-3m", "property": "spin–orbit splittings at the band edges", "method": {"name": "r²SCAN with spin–orbit coupling", "program": "dft", "known_error": "In our tests on 11 semiconductors with no atom heavier than tellurium, r²SCAN's split-off energies were typically 5% under the measured ones (in Carrier and Wei, arXiv:cond-mat/0403409), while its gaps are usually too narrow, and its spin splittings have had only one test against measurement (Sakano et al., arXiv:1205.3005)."}, "notes": ["The bands, and so the gap, were made self-consistent with spin–orbit coupling, with no atom moved.", "The crystal has an inversion, which with time reversal keeps every level twofold, so no band's spins are split.", "Coordinates of k are in the reciprocal axes of the conventional cell.", "The remaining notes are on the crystal's structure and ground state.", "The gap of a halide in r²SCAN+rVV10 is typically 25 to 35% too narrow, by our tests."], "values": {"r²SCAN_gap_without_the_coupling_eV": 2.61, "r²SCAN_gap_with_the_coupling_eV": 2.59, "valence_top_at": "zone-boundary point k = (0, 0, 1.5)", "conduction_bottom_at": "Γ", "valence_spin_splitting_meV": 0, "valence_spin_splitting_coefficient_α_eV_Å": 0, "conduction_spin_splitting_meV": 0, "conduction_spin_splitting_coefficient_α_eV_Å": 0}, "structure": {"cell": {"a": 7.965, "c": 22.285}, "sites": [["Na", "9d", 0.5, 0, 0.5], ["Cd", "3b", 0, 0, 0.5], ["In", "9e", 0.5, 0, 0], ["Cl", "6c", 0, 0, 0.236], ["Cl", "18h", 0.1586, 0.8414, 0.5671]], "relaxed_in": "r²SCAN+rVV10", "starting_structure": "a calculated one from the Alexandria database"}, "ground_state": {"method": "r²SCAN+rVV10", "program": "dft", "energy_above_hull_meV_per_atom": 50, "magnetic_order": "none"}, "notes_on_the_results": {"notes": ["Without the coupling, the valence edge at the zone-boundary point k = (0, 0, 1.5) has three levels within 121 meV. With it, the second pair of levels there lies 121 meV lower than the first, and the third 122 meV lower. The closest fit to one threefold level has a split-off energy of 2.3 meV. That doesn't count as a value, since unrelated levels can fit so small an energy by chance.", "Without the coupling, the conduction edge isn't a threefold level that lies clear of the other bands, so it gets no split-off energy."]}, "run_times": {"this_property": ["r²SCAN single point, 2 runs (15 atoms): 7 s (25 k-points) and 13 s (100 k-points) on 4 vCPUs (Intel Xeon).", "r²SCAN single point with band energies (15 atoms, 25 k-points, bands at 38 k-points): 9 s on 16 vCPUs (Intel Xeon).", "r²SCAN single point with band energies (15 atoms, 25 k-points, bands at 13 k-points): 14 s on 4 vCPUs (Intel Xeon).", "r²SCAN+SOC single point with band energies (15 atoms, 25 k-points, with a search for the band edges over many further k-points): 14 s on 16 vCPUs (Intel Xeon).", "Together these used 8.4 vCPU-minutes."]}}